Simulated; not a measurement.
{"formula": "ZrNbAg", "space_group": "P4/nmm", "property": "plasma frequency and Fermi velocity", "method": {"name": "r²SCAN", "program": "The DFT code and BoltzTraP2 26.3.1", "known_error": "In our tests on 28 metals, its plasma frequencies missed the measured ones by 13% in the median and were mostly too high, most of all in the magnets Fe and FeSn, at 1.7 and 2.6 times the measured."}, "notes": ["BoltzTraP2 interpolated the bands from 180 irreducible k-points. The sums over the Fermi surface are at 300 K, without spin–orbit coupling. The plasma frequency is Drude's, unscreened. All electrons are taken to have one mean free path λ, which isn't calculated. Correlations that make electrons heavier are left out."], "structure": {"origin_choice": 2, "cell": {"a": 3.425, "c": 9.833}, "sites": [["Zr", "2c", 0.25, 0.25, 0.2463], ["Nb", "2c", 0.25, 0.25, 0.576], ["Ag", "2c", 0.25, 0.25, 0.9243]], "relaxed_in": "r²SCAN", "starting_structure": "a calculated one from the Alexandria database"}, "values": {"plasma_frequency_eV": 4.79, "rms_fermi_velocity_1e5_m_per_s": 4.55, "resistivity_times_mean_free_path_1e-16_ohm_m2": 10.2, "lowest_plasma_frequency_eV": 3.95, "highest_plasma_frequency_eV": 5.16, "resistivity_times_mean_free_path_along_best_axis_1e-16_ohm_m2": 8.62, "resistivity_times_mean_free_path_along_worst_axis_1e-16_ohm_m2": 16.2}, "ground_state": {"method": "r²SCAN", "program": "dft", "energy_above_hull_meV_per_atom": 8, "magnetic_order": "none"}, "notes_on_the_results": {"notes": ["The plasma frequency is 5.16 eV in the ab plane and 3.95 along c, with a root mean square of 4.79. On their own k-mesh, these sums have 0.82 states per eV and atom at the Fermi level.", "The resistivity times λ is 8.62 × 10⁻¹⁶ Ω m² in the ab plane and 16.2 along c, with a harmonic mean of 10.2."]}, "run_times": {"this_property": ["r²SCAN single point with band energies, 2 runs (6 atoms, 384 k-points): 13 s (bands at 72 k-points) and 15 s (bands at 180 k-points) on 4 vCPUs (AMD EPYC).", "r²SCAN single point with band energies (6 atoms, 384 k-points, bands at 320 k-points): 10 s on 16 vCPUs (AMD EPYC).", "BoltzTraP2, band interpolation and Boltzmann transport, 2 runs (6 atoms, 5 bands): 3 s (72 irreducible k-points) and 4 s (180 irreducible k-points) on 4 vCPUs (Intel Xeon).", "Together these used 5.0 vCPU-minutes."]}}